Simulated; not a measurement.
{"formula": "Rb3RhF6", "space_group": "C2/m", "property": "refractive index and optical absorption", "method": {"name": "r²SCAN by independent particles, moved to HSE06's gap, without excitons, local fields, phonons or spin–orbit coupling", "program": "dft", "known_error": "In our tests on 54 crystals with direct gaps over 1.2 eV, it missed the refractive index measured below the gap by 3% on average, while Abbe numbers were about a quarter too high, and absorption near the edge was often only half the measured."}, "notes": ["If this gap lies between the filled and the empty d levels of Rh, excitations within that shell can absorb light far below it.", "The onsets share the error of HSE06's gap. In our tests on 13 compounds of Ru, Rh or Os without moments, to which it gave under 2.3 eV, HSE06's gap was always wider than the measured one, by 0.35 eV on average.", "Coordinates of k are in the reciprocal axes of the conventional cell.", "The remaining notes are on the crystal's structure and ground state.", "In our tests on compounds of Rh, Ir, Pd, Pt or Au with oxygen or a halogen, the gap in r²SCAN was typically 30 to 50% narrower than HSE06's, which may itself be too wide."], "caution": "Some of these results are doubtful; see the notes after them.", "structure": {"cell": {"a": 10.83, "b": 6.24, "c": 6.607, "beta": 123.21}, "sites": [["Rb", "2a", 0, 0, 0], ["Rb", "4i", 0.2388, 0, 0.7312], ["Rh", "2d", 0, 0.5, 0.5], ["F", "4i", 0.2942, 0, 0.2094], ["F", "8j", 0.0516, 0.2763, 0.3444]], "relaxed_in": "r²SCAN", "starting_structure": "a calculated one from the Alexandria database"}, "values": {"refractive_index_at_long_wavelengths": 1.5, "electronic_permittivity": 2.26, "refractive_index_at_589_nm": 1.51, "birefringence_at_long_wavelengths": 0.006, "birefringence_at_589_nm": 0.006, "abbe_number": 67, "onset_of_direct_absorption_at_1_per_μm_eV": 4.8, "onset_above_band_gap_eV": 0.09, "onset_of_direct_absorption_at_10_per_μm_eV": 8.07, "direct_absorption_at_589_nm_per_μm": 0, "efficiency_of_an_ideal_solar_cell_0.5_μm_thick_by_direct_absorption_percent": 0.0}, "ground_state": {"method": "r²SCAN", "program": "dft", "energy_above_hull_meV_per_atom": 0, "magnetic_order": "none"}, "notes_on_the_results": {"notes": ["Every transition is moved up by 1.89 eV, which makes the least direct gap 4.71 eV, as in HSE06. That is also its band gap, to within 0.02 eV.", "The transition across r²SCAN's least direct gap, at the zone-boundary point k = (1, 0, 0), is forbidden or nearly so: its Kane energy 2|p|²/m is under 0.01 eV. No transition at that point up to 3.0 eV higher has a mean Kane energy of 1 eV.", "The polarisations' onsets lie close together: their spread, from where one reaches 1 per μm to where all do, is 0.06 eV.", "Up to 12 eV, the mean ε₂, smoothed by 0.1 eV, has peaks of 4.2 at 8.3 eV and 6.6 at 9.2 eV.", "Spin–orbit coupling, which is left out, narrows the least direct gap by 0.10 eV, and may move the onsets by as much.", "The remaining notes are on the crystal's structure and ground state.", "The crystal's relaxation moved far from the starting structure.", "The crystal's relaxation began in space group P-1 with 10 atoms in the primitive cell, and ended within 0.03 Å of the higher symmetry of space group C2/m."]}, "run_times": {"this_property": ["HSE06 single point with band energies (10 atoms, 60 k-points, bands at 9 k-points): 22 s on 16 vCPUs (Intel Xeon).", "r²SCAN single point with independent-particle optics (10 atoms, 108 k-points, 86 bands, k·p interpolation between the k-points): 40 s on 4 vCPUs (Intel Xeon).", "r²SCAN single point with independent-particle optics (10 atoms, 108 k-points, 1 k-point for the optics, 24 empty bands): 17 s on 4 vCPUs (Intel Xeon).", "Together these used 9.7 vCPU-minutes."]}}